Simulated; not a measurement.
{"material": "amorphous Al₇₉P₂₁ oxide", "nominal_atomic_percent": {"Al": 29.15, "O": 63.1, "P": 7.75}, "how_its_cells_were_made": "The learned potential PET-MAD-S 1.6 cooled 6 melts of about 103 atoms (starting temperature 3100 to 3500 K) at 69 to 77 K/ps, with its pressure corrected to DFT's, to 45% of their starting temperature, and then to 300 K in a few ps. VASP, in r²SCAN+rVV10 without spin, then relaxed each glass's atoms and volume at 0 K. Springs kept the hot anions from pairing. So fast a quench leaves more disorder than a real glass has, and the composition may really crystallise or unmix.", "cell": "Number 2 of 6. One cell's values scatter about the glass's.", "atoms_in_the_cell": {"Al": 30, "O": 65, "P": 8}, "structure": {"method": "A learned potential's quench, last relaxed in r²SCAN+rVV10 by our DFT code.", "cubic_cell_side_angstrom": 10.668, "positions_angstrom": {"Al": [[3.25, 10.01, 4.5], [5.88, 3.43, 5.84], [9.7, 10.66, 2.0], [2.3, 3.88, 5.15], [1.03, 2.42, 7.96], [6.04, 8.36, 8.91], [6.15, 2.85, 3.16], [4.59, 5.79, 7.42], [7.93, 10.16, 7.21], [10.57, 7.98, 3.51], [3.46, 1.9, 7.12], [3.16, 8.56, 7.17], [2.64, 7.0, 4.89], [2.87, 1.58, 10.38], [6.78, 1.8, 7.83], [5.36, 0.47, 5.57], [10.49, 5.12, 3.98], [8.94, 3.68, 6.52], [4.17, 4.18, 0.79], [2.58, 8.16, 2.02], [7.35, 5.85, 7.77], [3.51, 9.27, 9.81], [8.04, 6.72, 2.41], [5.42, 1.18, 0.2], [4.89, 5.08, 3.91], [1.17, 8.12, 9.74], [5.24, 8.3, 3.62], [9.88, 4.27, 9.43], [10.43, 1.87, 0.06], [7.91, 0.28, 9.81]], "O": [[9.76, 6.49, 3.07], [4.28, 2.54, 0.24], [9.68, 4.6, 5.33], [8.48, 7.59, 0.89], [0.72, 0.59, 7.49], [5.09, 8.04, 10.54], [1.04, 4.44, 8.71], [6.55, 1.61, 9.62], [9.31, 3.33, 0.46], [1.62, 7.55, 3.38], [10.19, 2.38, 6.56], [9.7, 8.07, 5.08], [6.24, 9.39, 2.67], [7.53, 8.81, 6.12], [3.37, 6.83, 6.66], [9.29, 10.62, 6.08], [6.03, 6.98, 2.04], [7.96, 5.11, 1.69], [10.04, 3.97, 2.69], [5.23, 5.49, 0.14], [2.46, 8.77, 5.53], [8.7, 4.55, 8.11], [3.99, 0.15, 10.47], [9.9, 5.78, 10.38], [2.33, 0.46, 3.39], [6.79, 10.42, 0.53], [4.51, 9.09, 8.29], [1.6, 2.82, 3.89], [3.58, 0.6, 5.92], [10.44, 9.21, 2.36], [1.56, 5.43, 4.7], [4.02, 4.21, 5.2], [10.4, 2.57, 9.15], [5.02, 9.54, 4.92], [5.83, 6.84, 8.13], [8.16, 6.49, 6.33], [7.44, 7.42, 4.05], [2.1, 2.95, 6.6], [0.62, 0.75, 5.03], [7.46, 2.81, 6.5], [6.41, 0.31, 6.9], [7.78, 2.8, 2.38], [3.7, 9.05, 2.96], [7.97, 6.86, 9.23], [7.41, 9.43, 8.87], [2.54, 4.49, 0.1], [9.36, 0.49, 0.3], [5.09, 2.44, 7.23], [1.37, 1.57, 0.49], [2.62, 1.84, 8.69], [8.12, 0.23, 2.71], [8.43, 0.91, 8.26], [5.72, 1.9, 4.61], [2.12, 9.0, 8.57], [10.66, 1.3, 2.72], [6.42, 4.3, 4.28], [3.62, 6.78, 1.46], [4.75, 4.01, 2.45], [1.94, 6.57, 9.53], [5.82, 1.22, 2.06], [4.36, 6.75, 4.16], [3.52, 4.89, 8.52], [2.21, 8.75, 0.39], [10.11, 8.16, 9.76], [6.0, 4.88, 6.93]], "P": [[10.44, 0.87, 6.36], [5.03, 6.82, 0.87], [6.78, 10.62, 2.07], [8.77, 3.84, 1.87], [2.27, 5.1, 9.37], [1.16, 1.38, 3.69], [8.24, 7.68, 5.4], [9.09, 7.09, 10.25]]}}, "density": {"method": "The volume that VASP's r²SCAN+rVV10 gave after the learned potential's quench.", "known_error": "It was 4% from the measured density (root mean square) in 45 oxide glasses and dense films.", "g_per_cm3": 2.87}, "thermal_conductivity": {"method": "Calculated by the harmonic theory of Allen and Feldman, in r²SCAN+rVV10 without spin, by our plane-wave PAW DFT code. That relaxed the cell's atoms again at its volume, to 0.003 eV/Å, and found its force constants by perturbation theory, at 500 eV and Γ. They were interpolated to 4×4×4 wavevectors, with the long-ranged forces of the Born charges. A mode's diffusivity sums its couplings to the others by the heat flux, and we gave that sum's delta function a Gaussian's standard deviation of 1.5 meV, which is four spacings of the lower half of the modes. The modes have Bose–Einstein statistics, and the structure is frozen at every temperature. Anharmonicity, the long free paths of sound waves, any electrons' heat and a film's interfaces are left out.", "known_error": "It usually reads low, and it failed its check on films. For about 55 bulk oxide glasses at room temperature, it gave a median 0.8 of the measured value, and 0.65 to 1.1 for eight in ten. About a quarter of those were measured as diffusivities, which we multiplied by our own heat capacities. For 19 oxide and nitride films the median was 0.8 too, but that range was 0.5 to 1.6, and it predicted the changes between one laboratory's films no better than assuming none. In–Zn and In–Ga–Zn oxides read 0.45 to 0.75, and no oxide of Hf or Zr could be checked. Other temperatures are nearly unchecked, and the cold values can be much lower still, as Si₃N₄'s was at 100 K.", "at_300_k_w_per_m_k": 1.13, "along_x_y_and_z_at_300_k_w_per_m_k": [1.07, 1.15, 1.17], "by_temperature_w_per_m_k": {"100 K": 0.481, "150 K": 0.719, "200 K": 0.899, "250 K": 1.03, "300 K": 1.13, "400 K": 1.26, "500 K": 1.33, "600 K": 1.38}}, "dielectric_response": {"method": "Perturbation theory in r²SCAN+rVV10 by our DFT code, on a shifted 2×2×2 mesh, with the ions' part from the harmonic modes at Γ. One soft mode can dominate that part in a cell.", "known_error": "These weren't themselves checked against measurements. In 356 oxide cells both constants were a median 2% above those of a method in VASP, whose static constant erred by about 25% against measured oxides. That one was 1.6 to 1.8 times too high for five of nine films with much La or Zr, and only 0.4 to 0.6 of the four highest measured constants, those of Nb₂O₅, SrTa₂O₆, LaLuO₃ and a bismuth borate.", "electronic_dielectric_constant": 2.57, "static_dielectric_constant": 6.49, "mean_born_charges_e": {"Al": 2.76, "O": -1.71, "P": 3.53}}, "run_times": ["r²SCAN+rVV10 relaxation, perturbation theory with a field and Allen–Feldman sums in our DFT code (103 atoms): 383 s on 16 vCPUs (AMD EPYC)."]}